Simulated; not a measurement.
{"formula": "ScAgInSn", "space_group": "Pmmm", "property": "Mössbauer parameters", "of": {"nucleus": "119Sn"}, "method": {"name": "r²SCAN", "program": "dft", "known_error": "In our tests its isomer shifts missed 27 measured ones by 0.12 mm/s on average, and its splittings were typically a quarter off, and too large for tin(II)."}, "notes": ["The parameters are for atoms at rest. Velocities are for the γ ray of 23.87 keV. The splitting has the sign of eQVzz, for the excited level's tabulated quadrupole moment Q of −132 mb (Stone, IAEA, INDC(NDS)-0833, 2021).", "The isomer shift is against CaSnO₃ or SnO₂, from the density at the nucleus by a straight line that is fitted to the measured shifts of 27 sites. How well it ranks similar crystals hasn't been tested.", "Spin–orbit coupling is left out, which can move the gradients at and beside In and Sn. In our tests it moved some heavy elements' by next to nothing, and Bi's in Bi₂Se₃ by over half.", "The remaining notes are on the crystal's structure and ground state.", "r²SCAN puts grey tin, the reference for Sn, about 0.1 eV per atom too far below white tin, the metal (against the real difference in Mehl et al., arXiv:2010.07168). So a metal's formation energy can be about 0.1 eV too high for each Sn atom, as our fit to measured intermetallics also finds, with a wide scatter. That changes its energy above the hull only where elemental Sn is a competing phase."], "structure": {"cell": {"a": 4.246, "b": 4.33, "c": 4.607}, "sites": [["Sc", "1a", 0, 0, 0], ["Ag", "1g", 0, 0.5, 0.5], ["In", "1d", 0.5, 0, 0.5], ["Sn", "1f", 0.5, 0.5, 0]], "relaxed_in": "r²SCAN", "starting_structure": "a calculated one from the Alexandria database"}, "values": {"sites": {"Sn": {"isomer_shift_mm_per_s": 2.05, "quadrupole_splitting_mm_per_s": -1.8, "Vzz_1e21_V_per_m2": 21.5, "asymmetry": 0.28, "Vzz_axis": "along c"}}}, "ground_state": {"method": "r²SCAN", "program": "dft", "energy_above_hull_meV_per_atom": 17, "magnetic_order": "none"}, "notes_on_the_results": {"notes": ["By Löwdin's projections, Sn's valence shell holds 1.41 s and 2.99 p electrons, of which the p orbital along the axis of Vzz holds 0.83 electrons, and the two across it 1.08 each on average. These counts move charge from anions to cations, so they compare only between sites with like neighbours, and to about 0.03 electron. In our tests such counts followed large changes of a gradient, but not always those of about 10%. In a few test crystals an s electron was worth about +3.6 mm/s of shift, and a p electron −0.4."]}, "run_times": {"this_property": ["r²SCAN single point with electric field gradients, 2 runs (4 atoms): 13 s (4,732 k-points) and 27 s (11,628 k-points) on 16 vCPUs (AMD EPYC).", "r²SCAN single point (4 atoms, 2,420 k-points): 37 s on 4 vCPUs (AMD EPYC).", "Together these used 13 vCPU-minutes."]}}